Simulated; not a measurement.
{"formula": "Mg2Ni2Zn", "space_group": "Immm", "property": "Bader charges", "method": {"name": "r²SCAN, with Bader's analysis of the density", "program": "our DFT code", "known_error": "In our tests on over 100 crystals, our DFT code's and VASP's mean charges of an element differed by 0.01 e in the median, and by about 0.3 e at most, in perchlorates, where our DFT code's match a calculation with all the electrons."}, "notes": ["A Bader charge is not an oxidation state: in a salt it's usually smaller, and in an alloy it also counts how the atoms share the space.", "Our own script averages the atoms' charges, and gives any maximum of the density on a bond between two like atoms of a non-metal or metalloid to those atoms.", "Electrons between the atoms, as in an electride, count as an atom's unless the density has a maximum there."], "structure": {"cell": {"a": 3.851, "b": 5.132, "c": 7.52}, "sites": [["Mg", "4i", 0, 0, 0.2997], ["Ni", "4g", 0, 0.272, 0], ["Zn", "2b", 0, 0.5, 0.5]], "relaxed_in": "r²SCAN", "starting_structure": "a calculated one from the Alexandria database"}, "values": {"mean_charges_e": {"Mg": 1.55, "Ni": -1.36, "Zn": -0.38}, "mean_basin_volumes_Å3": {"Mg": 6.2, "Ni": 21.9, "Zn": 18.0}}, "ground_state": {"method": "r²SCAN", "program": "our DFT code", "energy_above_hull_meV_per_atom": 54, "magnetic_order": "none"}, "run_times": {"this_property": ["Our DFT code, r²SCAN single point with Bader charges (5 atoms, 1,200 k-points): 18 s on 4 vCPUs (AMD EPYC)."]}}